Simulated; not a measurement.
{"material": "amorphous Ca₀.₇Sc₀.₃O₁.₁₅ on 4H-SiC", "family": "amorphous insulators on GaN and silicon carbide", "design": {"channel": "4H-SiC", "host": "Ca", "guest": "Sc", "share": 0.3, "nitrogen": 0}, "what": "one cell of amorphous Ca₀.₇Sc₀.₃O₁.₁₅", "formula": "Ca37Sc16O61", "method": "Quenched from the melt with the learned potential PET-MAD, which also gave the vibrations, and relaxed with its cell in r²SCAN (our DFT code). The gap with vibrations is from one snapshot, so its difference from the gap at rest is noisy. A gap is at Γ. It passes over one filled level for every 20 anions, and up to as many empty ones that are spread over fewer than ten atoms. Our DFT code is version 0.2.0, and VASP is version 6.6.1, in our patched build r10. PET-MAD gives forces in two ways, as the gradient of its energy and by a quicker direct prediction, which needn't agree with it. This cell was quenched with the gradient, and the glasses in the method's own check against measurements with the direct forces. The optical permittivity is from r²SCAN in VASP.", "check_against_measurements": {"summary": "Barriers for holes were compared with 18 photoemission values from three groups, mostly of simple oxides on GaN. A change of insulator within one group's values was 0.63 eV off, against 1.03 eV for predicting no change, but among the metal oxides alone it was hardly better than predicting no change. Barriers for electrons failed the same check (1.6 eV off, no better than no change), and oxynitrides, the interface's own dipole and the other properties are unchecked.", "properties": {"barrier for holes": {"bar": "missed, with an error in a change of 0.63 eV, where 0.5 was allowed and predicting no change gives 1.03", "least_change_taken_as_resolved": "0.65 eV"}}, "failed": {"barrier for electrons": "an error in a change of 1.63 eV, against a bar of 0.50 and 1.60 for predicting no change"}}, "known_limit": "Against 12 measured cases on GaN and SiC, ten of this method's conduction edges were within about 0.8 eV, as often high as low. MgO's was about 3 eV too low, and that of an oxide of Al and Ti 1.5 eV too high. So a change in the barrier for electrons between insulators was no better than predicting none.", "caveats": ["By our own rule, a cell is partly crystallised if its cations' strongest Bragg peak is over half a perfect crystal's. Glassy ones have 0.15 to 0.4 of it, and some lie between.", "The hybrid's gaps of these glasses can miss those of real films by about 2 eV either way. Silica's is 9.9 eV against a measured 8.9 (Afanas'ev and Stesmans, 2000), and MgO's barriers on GaN are 2.3 eV for holes and 0.1 for electrons, against a measured 1.2 and 2.8 (Supardan and colleagues, 2019)."], "quench_ps": 14.1, "partly_crystallised": false, "density_g_cm3": 3.168, "optical_permittivity_zz": 3.524, "gap_ev": {"r2scan": 3.764, "hse06": 4.728, "dielectric_dependent_pbe0": 5.75, "dielectric_dependent_pbe0_with_vibrations": 5.389}, "cations": {"Ca": {"anions_around": 5.568, "median_bond_angstrom": 2.367}, "Sc": {"anions_around": 5.25, "median_bond_angstrom": 2.069}}, "largest_force_left_ev_angstrom": 0.022, "structure_from_learned_potential": {"lattice_angstrom": [[11.894, 0.0, 0.0], [0.0, 11.894, 0.0], [0.0, 0.0, 11.894]], "sites_fractional": [["O", 0.5496, 0.9026, 0.2042], ["O", 0.309, 0.6784, 0.1276], ["O", 0.2516, 0.9979, 0.7079], ["Ca", 0.7973, 0.1364, 0.1472], ["O", 0.6381, 0.1989, 0.5022], ["Ca", 0.7848, 0.6718, 0.3999], ["Ca", 0.5569, 0.4987, 0.7805], ["Sc", 0.1665, 0.865, 0.7583], ["Sc", 0.8333, 0.4241, 0.3838], ["Sc", 0.4082, 0.6972, 0.7515], ["Sc", 0.6402, 0.0611, 0.6092], ["O", 0.3327, 0.5779, 0.667], ["O", 0.3001, 0.377, 0.0977], ["O", 0.3819, 0.5797, 0.4074], ["O", 0.1785, 0.4592, 0.8925], ["Ca", 0.9072, 0.3695, 0.1445], ["Ca", 0.3207, 0.4209, 0.5651], ["Ca", 0.5993, 0.3104, 0.3267], ["O", 0.6636, 0.8993, 0.6923], ["Ca", 0.9475, 0.6657, 0.6242], ["O", 0.849, 0.3076, 0.565], ["Ca", 0.4359, 0.9651, 0.8048], ["Ca", 0.2386, 0.6658, 0.5023], ["Ca", 0.5144, 0.278, 0.0666], ["O", 0.8456, 0.5313, 0.2535], ["O", 0.4919, 0.3913, 0.9174], ["O", 0.8741, 0.9946, 0.8022], ["Sc", 0.1074, 0.2097, 0.4449], ["Ca", 0.727, 0.8419, 0.1351], ["Sc", 0.2217, 0.7532, 0.2605], ["O", 0.8347, 0.9913, 0.0284], ["O", 0.0034, 0.1947, 0.1137], ["Ca", 0.884, 0.924, 0.3994], ["O", 0.8156, 0.0313, 0.5628], ["O", 0.8122, 0.4371, 0.995], ["O", 0.9027, 0.2405, 0.8598], ["Ca", 0.8857, 0.1594, 0.6876], ["O", 0.1236, 0.6319, 0.3172], ["Ca", 0.498, 0.0299, 0.066], ["O", 0.4853, 0.0862, 0.6729], ["O", 0.8466, 0.7918, 0.2696], ["Ca", 0.174, 0.5414, 0.0558], ["O", 0.3249, 0.2801, 0.7022], ["O", 0.991, 0.3411, 0.401], ["O", 0.755, 0.0324, 0.2997], ["Ca", 0.1974, 0.803, 0.0085], ["Ca", 0.1658, 0.5918, 0.7642], ["Ca", 0.4808, 0.7353, 0.3085], ["Ca", 0.3443, 0.9562, 0.5311], ["O", 0.1123, 0.8482, 0.182], ["O", 0.116, 0.7509, 0.6462], ["O", 0.0728, 0.2429, 0.6188], ["Ca", 0.3409, 0.176, 0.3106], ["O", 0.6949, 0.1539, 0.754], ["Ca", 0.5351, 0.5515, 0.5129], ["Ca", 0.3737, 0.4499, 0.2751], ["O", 0.9939, 0.4997, 0.7237], ["O", 0.8512, 0.7958, 0.5313], ["Sc", 0.2115, 0.1637, 0.6913], ["Sc", 0.7602, 0.3137, 0.8925], ["O", 0.4978, 0.6597, 0.896], ["O", 0.2621, 0.1374, 0.4919], ["Sc", 0.5741, 0.8069, 0.5781], ["Sc", 0.8287, 0.8901, 0.6698], ["Ca", 0.991, 0.0954, 0.9369], ["Ca", 0.0754, 0.0333, 0.2105], ["Sc", 0.9913, 0.4126, 0.5745], ["O", 0.5655, 0.6676, 0.151], ["O", 0.1475, 0.4772, 0.5144], ["O", 0.3039, 0.8203, 0.389], ["O", 0.2311, 0.1278, 0.1593], ["Ca", 0.7046, 0.5516, 0.1232], ["O", 0.5445, 0.9615, 0.4773], ["Ca", 0.3087, 0.3284, 0.8975], ["O", 0.7129, 0.4007, 0.76], ["Ca", 0.4541, 0.5361, 0.0462], ["O", 0.1569, 0.1899, 0.855], ["O", 0.5199, 0.1437, 0.2333], ["Sc", 0.7282, 0.0419, 0.8942], ["O", 0.2626, 0.7498, 0.8329], ["O", 0.6056, 0.7143, 0.443], ["O", 0.0752, 0.4379, 0.1739], ["Sc", 0.0984, 0.4635, 0.3485], ["O", 0.7836, 0.7082, 0.0057], ["Ca", 0.4453, 0.2208, 0.5498], ["O", 0.911, 0.5374, 0.4881], ["O", 0.3576, 0.9221, 0.9914], ["Ca", 0.6692, 0.7548, 0.8449], ["O", 0.4228, 0.3241, 0.3983], ["Ca", 0.5168, 0.2326, 0.7937], ["O", 0.521, 0.385, 0.6288], ["O", 0.5721, 0.6648, 0.6775], ["O", 0.6811, 0.1859, 0.9933], ["O", 0.7878, 0.2898, 0.2756], ["O", 0.1963, 0.3108, 0.3204], ["Ca", 0.9253, 0.8381, 0.9343], ["Ca", 0.831, 0.1703, 0.4224], ["Ca", 0.9706, 0.6832, 0.187], ["Ca", 0.8941, 0.5869, 0.8998], ["O", 0.0403, 0.6726, 0.997], ["Ca", 0.2508, 0.0702, 0.9735], ["O", 0.0987, 0.9301, 0.9054], ["O", 0.5438, 0.4241, 0.1776], ["Sc", 0.6866, 0.3433, 0.597], ["O", 0.6064, 0.9272, 0.9337], ["O", 0.8571, 0.7483, 0.7755], ["Sc", 0.1626, 0.2872, 0.1546], ["Sc", 0.5923, 0.0128, 0.3209], ["Ca", 0.4709, 0.7833, 0.0423], ["O", 0.6812, 0.4438, 0.4539], ["O", 0.4211, 0.8331, 0.6539], ["Ca", 0.0511, 0.3458, 0.823], ["O", 0.4184, 0.1534, 0.9375], ["O", 0.014, 0.0867, 0.3828]]}, "structure_after_r2scan": {"lattice_angstrom": [[12.086, -0.231, 0.071], [-0.231, 11.874, -0.305], [0.071, -0.305, 11.622]], "sites_fractional": [["O", 0.5428, 0.9093, 0.2084], ["O", 0.3034, 0.6864, 0.1289], ["O", 0.2573, 0.0011, 0.7136], ["Ca", 0.8007, 0.1312, 0.1405], ["O", 0.6319, 0.1794, 0.4753], ["Ca", 0.7852, 0.665, 0.4008], ["Ca", 0.5636, 0.5034, 0.7892], ["Sc", 0.1717, 0.8657, 0.7622], ["Sc", 0.8349, 0.4179, 0.3853], ["Sc", 0.4068, 0.6944, 0.7566], ["Sc", 0.6424, 0.0623, 0.5981], ["O", 0.3293, 0.5742, 0.6687], ["O", 0.2902, 0.3838, 0.0998], ["O", 0.3882, 0.585, 0.41], ["O", 0.191, 0.4618, 0.8892], ["Ca", 0.9016, 0.3681, 0.1363], ["Ca", 0.3117, 0.4129, 0.5675], ["Ca", 0.5989, 0.314, 0.3291], ["O", 0.6657, 0.908, 0.6984], ["Ca", 0.953, 0.6697, 0.6217], ["O", 0.8501, 0.3092, 0.5606], ["Ca", 0.4376, 0.9675, 0.8088], ["Ca", 0.248, 0.6652, 0.5083], ["Ca", 0.5318, 0.2786, 0.0637], ["O", 0.8439, 0.5253, 0.2547], ["O", 0.4989, 0.3907, 0.9215], ["O", 0.8719, 0.01, 0.7918], ["Sc", 0.1067, 0.212, 0.4411], ["Ca", 0.7151, 0.8359, 0.1405], ["Sc", 0.2201, 0.7595, 0.2674], ["O", 0.8262, 0.9787, 0.0192], ["O", 0.9965, 0.1896, 0.1109], ["Ca", 0.8821, 0.9217, 0.3913], ["O", 0.8114, 0.0309, 0.5535], ["O", 0.7965, 0.4315, 0.0001], ["O", 0.9067, 0.2507, 0.8581], ["Ca", 0.888, 0.1645, 0.6785], ["O", 0.1271, 0.6333, 0.3214], ["Ca", 0.4945, 0.0307, 0.0709], ["O", 0.4893, 0.0822, 0.6679], ["O", 0.8394, 0.7804, 0.263], ["Ca", 0.1727, 0.5414, 0.0605], ["O", 0.3306, 0.2759, 0.7048], ["O", 0.9901, 0.3306, 0.3972], ["O", 0.7551, 0.0243, 0.2878], ["Ca", 0.1935, 0.8048, 0.0133], ["Ca", 0.1625, 0.596, 0.7714], ["Ca", 0.484, 0.742, 0.3194], ["Ca", 0.3567, 0.9568, 0.5371], ["O", 0.107, 0.8452, 0.1908], ["O", 0.1197, 0.7484, 0.6491], ["O", 0.075, 0.2485, 0.6201], ["Ca", 0.3368, 0.18, 0.3075], ["O", 0.6963, 0.1975, 0.7263], ["Ca", 0.5365, 0.5427, 0.5138], ["Ca", 0.3692, 0.4467, 0.2814], ["O", 0.9939, 0.5018, 0.7282], ["O", 0.8643, 0.7957, 0.5258], ["Sc", 0.2133, 0.1618, 0.6854], ["Sc", 0.7601, 0.3102, 0.8797], ["O", 0.4902, 0.656, 0.9018], ["O", 0.2612, 0.1414, 0.4939], ["Sc", 0.5738, 0.8047, 0.583], ["Sc", 0.8277, 0.8927, 0.6656], ["Ca", 0.9912, 0.0982, 0.926], ["Ca", 0.0691, 0.0303, 0.2007], ["Sc", 0.9944, 0.4115, 0.5765], ["O", 0.5653, 0.6752, 0.1516], ["O", 0.149, 0.4757, 0.5181], ["O", 0.3091, 0.8219, 0.3973], ["O", 0.2222, 0.131, 0.158], ["Ca", 0.7019, 0.554, 0.1274], ["O", 0.5522, 0.9477, 0.4754], ["Ca", 0.3113, 0.3301, 0.9033], ["O", 0.7338, 0.4344, 0.7658], ["Ca", 0.4528, 0.5372, 0.0543], ["O", 0.1576, 0.1918, 0.8555], ["O", 0.5171, 0.15, 0.2342], ["Sc", 0.7276, 0.0264, 0.8948], ["O", 0.2644, 0.7555, 0.8353], ["O", 0.6114, 0.7059, 0.4473], ["O", 0.0692, 0.4355, 0.1753], ["Sc", 0.088, 0.4698, 0.3546], ["O", 0.7746, 0.6997, 0.9972], ["Ca", 0.4514, 0.2214, 0.5484], ["O", 0.933, 0.5336, 0.4779], ["O", 0.3519, 0.9252, 0.9975], ["Ca", 0.6653, 0.7539, 0.847], ["O", 0.4241, 0.3316, 0.4078], ["Ca", 0.5103, 0.2344, 0.7905], ["O", 0.533, 0.3781, 0.6402], ["O", 0.5696, 0.6655, 0.6827], ["O", 0.6872, 0.1766, 0.9816], ["O", 0.784, 0.2849, 0.2704], ["O", 0.1978, 0.3164, 0.3237], ["Ca", 0.9248, 0.8223, 0.9396], ["Ca", 0.8347, 0.1687, 0.4121], ["Ca", 0.9715, 0.6775, 0.1885], ["Ca", 0.8697, 0.5682, 0.882], ["O", 0.037, 0.6659, 0.992], ["Ca", 0.2515, 0.072, 0.9694], ["O", 0.0954, 0.93, 0.9109], ["O", 0.5412, 0.4275, 0.1843], ["Sc", 0.6963, 0.3451, 0.6141], ["O", 0.5981, 0.9217, 0.9361], ["O", 0.8516, 0.7554, 0.7695], ["Sc", 0.1555, 0.2885, 0.1568], ["Sc", 0.595, 0.0265, 0.3267], ["Ca", 0.4609, 0.7861, 0.0491], ["O", 0.6899, 0.444, 0.4635], ["O", 0.4211, 0.8283, 0.6552], ["Ca", 0.0608, 0.3468, 0.8198], ["O", 0.4224, 0.1522, 0.9391], ["O", 0.0122, 0.0843, 0.3787]]}, "run_times": ["r²SCAN and HSE06 on the channel's crystal in our DFT code (8 atoms): 8 s on 16 vCPUs (Intel Xeon).", "melt and quench of the insulator on the channel with PET-MAD, 10 runs (281 atoms): 759 to 2,661 s each on 16 vCPUs (AMD EPYC, Intel Xeon).", "r²SCAN relaxation of the stack in our DFT code, 10 runs (377 atoms): 207 to 1,723 s each on 16 vCPUs (AMD EPYC, Intel Xeon).", "melt, quench and vibrations of the glass with PET-MAD, on its energy's gradient, 6 runs (114 atoms): 3,445 to 3,578 s each on 4 vCPUs (AMD EPYC).", "r²SCAN relaxation of the glass in our DFT code, 6 runs (114 atoms): 87 to 284 s each on 16 vCPUs (AMD EPYC).", "levels of the glass in our DFT code, once with HSE06 and twice with dielectric-dependent PBE0, 6 runs (114 atoms): 298 to 700 s each on 16 vCPUs (AMD EPYC, Intel Xeon)."]}